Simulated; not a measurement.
{"formula": "La5Mg4Ga4", "space_group": "I4/m", "property": "magnetic moments under pressure", "method": {"name": "r²SCAN, from cells of slightly less and more volume with the shape and atoms relaxed, at 0 K", "program": "dft", "known_error": "In our tests of r²SCAN on three strongly magnetic metals, the net moment's fall with pressure was within 12% of the measured one in two of them, but three times too small in YFe₂, and in 29 crystals whose d ln m/d ln V was 1 or more, another meta-GGA found no magnetic order in half, and typically differed by a factor of two in the rest."}, "caution": "Some of these results are doubtful; see the notes after them.", "structure": {"cell": {"a": 12.301, "c": 4.581}, "sites": [["La", "2a", 0, 0, 0], ["La", "8h", 0.2951, 0.3668, 0], ["Mg", "8h", 0.1042, 0.578, 0], ["Ga", "8h", 0.0551, 0.2584, 0]], "relaxed_in": "r²SCAN", "starting_structure": "a calculated one from the Alexandria database"}, "values": {"log_moment_slope_with_log_volume": 1.9, "hydrostatic_bulk_modulus_GPa": 47.8}, "ground_state": {"method": "r²SCAN", "program": "dft", "energy_above_hull_meV_per_atom": 49, "magnetic_order": "ferromagnetic"}, "notes_on_the_results": {"notes": ["With 2% less and more volume (steps of 0.02 in ln V), and the shape and atoms relaxed, in the same magnetic order, the pressure changes by +0.99 and −0.92 GPa, which is a bulk modulus of 47.8 GPa. Each 1% of volume changes a by 0.37% and c by 0.26%.", "The integral of the spin density's size, which is 0.21 μB per atom, changes by −4.11% when squeezed and by +3.50% when stretched, so d ln m/d ln V is 1.90. The net moment changes by −0.086 and +0.073 μB per formula unit.", "In this method a strain lowers the structure's energy, so it is mechanically unstable, and these results are for it with its symmetry kept.", "The remaining notes are on the crystal's structure and ground state.", "DFT often gives a metal weak moments that the real one lacks, so this one's may not be real."]}, "run_times": {"this_property": ["r²SCAN relaxation in a fixed cell, 5 runs (13 atoms, 324 k-points, spin-polarised): from 60 s (1 step) to 2.5 min (3 steps) on 16 vCPUs (Intel Xeon), summing to 8.7 min."]}}